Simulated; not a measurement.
{"material": "amorphous Si₅₅P₃₀K₁₅ oxide", "nominal_atomic_percent": {"K": 5.13, "O": 65.81, "P": 10.26, "Si": 18.8}, "how_its_cells_were_made": "The learned potential PET-MAD-S 1.6 cooled 6 melts of about 102 atoms (starting temperature 3800 to 4400 K) at 84 to 98 K/ps, with its pressure corrected to DFT's, to 45% of their starting temperature, and then to 300 K in a few ps. VASP, in r²SCAN+rVV10 without spin, then relaxed each glass's atoms and volume at 0 K. Springs kept the hot anions from pairing. So fast a quench leaves more disorder than a real glass has, and the composition may really crystallise or unmix.", "cells": 6, "density": {"method": "The volume that VASP's r²SCAN+rVV10 gave after the learned potential's quench.", "known_error": "It was 4% from the measured density (root mean square) in 45 oxide glasses and dense films.", "caution": "Some of these results are doubtful; see the notes after them.", "g_per_cm3": 2.28, "notes_on_the_results": {"caution": ["In cell 3, 9.6% of the volume lies over 2.2 Å from any atom, where another cell of this glass has 3%. Such holes can put the density, the conductivity and the dielectric constants far under a dense film's."]}}, "thermal_conductivity": {"method": "Calculated by the harmonic theory of Allen and Feldman, in r²SCAN+rVV10 without spin, by our plane-wave PAW DFT code. That relaxed each cell's atoms again at its volume, to 0.003 eV/Å, and found its force constants by perturbation theory, at 500 eV and Γ. They were interpolated to 4×4×4 wavevectors, with the long-ranged forces of the Born charges. A mode's diffusivity sums its couplings to the others by the heat flux, and we gave that sum's delta function a Gaussian's standard deviation of 1.4 to 1.5 meV, which is four spacings of the lower half of the modes. The modes have Bose–Einstein statistics, and the structure is frozen at every temperature. Anharmonicity, the long free paths of sound waves, any electrons' heat and a film's interfaces are left out.", "known_error": "It usually reads low, and it failed its check on films. For about 55 bulk oxide glasses at room temperature, it gave a median 0.8 of the measured value, and 0.65 to 1.1 for eight in ten. About a quarter of those were measured as diffusivities, which we multiplied by our own heat capacities. For 19 oxide and nitride films the median was 0.8 too, but that range was 0.5 to 1.6, and it predicted the changes between one laboratory's films no better than assuming none. In–Zn and In–Ga–Zn oxides read 0.45 to 0.75, and no oxide of Hf or Zr could be checked. Other temperatures are nearly unchecked, and the cold values can be much lower still, as Si₃N₄'s was at 100 K.", "numerical_tests": "In tests on three to fourteen oxide cells each, other k-points, a higher cutoff or HSE06 moved the value at 300 K by under 2%. Twice the atoms moved Al₂O₃'s by 2%, and SiO₂'s by −1 ± 8%. VASP's force constants, with our own sum, agreed within 3% in two cells.", "cautions": ["Some of these results are doubtful; see the notes after them."], "at_300_k_w_per_m_k": 0.636, "its_standard_error_over_the_cells": 0.03, "by_cell_at_300_k_w_per_m_k": {"1": 0.719, "2": 0.657, "3": 0.571, "4": 0.639, "5": 0.541, "6": 0.689}, "thermal_diffusivity_at_300_k_mm2_per_s": 0.383, "by_temperature_w_per_m_k": {"100 K": 0.338, "150 K": 0.451, "200 K": 0.532, "250 K": 0.591, "300 K": 0.636, "400 K": 0.699, "500 K": 0.74, "600 K": 0.767}, "notes_on_the_results": {"cautions": ["In cell 3, some interpolated modes away from Γ are imaginary, and are left out."]}}, "minimum_thermal_conductivity": {"method": "Cahill and Pohl's formula, for comparison, with the speeds of sound from Voigt's averages of VASP's r²SCAN+rVV10 elastic constants. For those a learned potential proposed how the ions follow a strain.", "known_error": "For about 75 oxides and nitrides, the value at 300 K was a median 1.0 times the measured one, and 0.7 to 1.6 for eight in ten. Such cells' Young's moduli average about a fifth under the measured ones, so the speeds are probably a tenth low.", "longitudinal_and_transverse_speeds_km_per_s": [4.7, 2.78], "at_300_k_w_per_m_k": 0.85, "at_high_temperature_w_per_m_k": 0.94}, "thermodynamics": {"method": "Our harmonic sums over the same r²SCAN+rVV10 modes of our DFT code, at constant volume.", "known_error": "They weren't checked against measurements. They leave out anharmonicity, expansion, the glass transition and the configurational entropy.", "heat_capacity_j_per_g_k": {"100 K": 0.296, "150 K": 0.435, "200 K": 0.55, "250 K": 0.647, "300 K": 0.728, "400 K": 0.853, "500 K": 0.939, "600 K": 0.998}, "vibrational_entropy_at_300_k_j_per_k_and_mole_of_atoms": 16.3, "zero_point_energy_mev_per_atom": 100.0}, "vibrations": {"method": "Our sums over the same harmonic r²SCAN+rVV10 modes and Allen–Feldman diffusivities of our DFT code, with the cells pooled. A participation ratio is 1 where all atoms share a mode's energy equally.", "known_error": "They weren't checked against measurements. In four cells of various glasses, VASP's wavenumbers agreed within about 5 cm⁻¹ (root mean square). So small a cell describes the lowest band poorly, and overstates a localised mode's participation ratio.", "columns": ["per cent of the modes", "their mean diffusivity in mm²/s", "per cent of the conductivity at 300 K", "their mean participation ratio at Γ", "per cent of the infrared intensity at Γ, by the Born charges of every cell"], "by_wavenumber_per_cm": {"0 to 100": [9.4, 0.61, 24.2, 0.29, 0.3], "100 to 200": [13.3, 0.485, 26.4, 0.37, 1.0], "200 to 300": [10.2, 0.424, 16.4, 0.44, 0.9], "300 to 400": [11.9, 0.334, 13.5, 0.43, 3.4], "400 to 500": [11.2, 0.266, 8.8, 0.43, 10.8], "500 to 600": [6.7, 0.204, 3.4, 0.35, 4.1], "600 to 700": [4.7, 0.243, 2.3, 0.31, 2.9], "700 to 800": [6.0, 0.213, 2.0, 0.28, 4.5], "800 to 900": [4.6, 0.117, 0.7, 0.18, 4.9], "900 to 1000": [3.3, 0.092, 0.3, 0.1, 15.0], "1000 to 1100": [6.8, 0.185, 0.9, 0.18, 30.2], "1100 to 1200": [6.5, 0.217, 0.8, 0.19, 12.5], "1200 to 1300": [3.0, 0.115, 0.1, 0.08, 5.4], "1300 to 1400": [2.2, 0.092, 0.1, 0.07, 3.9]}}, "dielectric_response": {"method": "Perturbation theory in r²SCAN+rVV10 by our DFT code, on a shifted 2×2×2 mesh, with the ions' part from the harmonic modes at Γ. One soft mode can dominate that part in a cell, so these are medians over every cell.", "known_error": "These weren't themselves checked against measurements. In 356 oxide cells both constants were a median 2% above those of a method in VASP, whose static constant erred by about 25% against measured oxides. That one was 1.6 to 1.8 times too high for five of nine films with much La or Zr, and only 0.4 to 0.6 of the four highest measured constants, those of Nb₂O₅, SrTa₂O₆, LaLuO₃ and a bismuth borate.", "electronic_dielectric_constant": 2.17, "static_dielectric_constant": 4.81, "mean_born_charges_e": {"K": 1.2, "O": -1.54, "P": 3.3, "Si": 3.24}}, "run_times": ["r²SCAN+rVV10 relaxation, perturbation theory with a field and Allen–Feldman sums in our DFT code, 6 runs (98 to 103 atoms): 451 to 572 s each on 16 vCPUs (AMD EPYC)."]}